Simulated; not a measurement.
{"formula": "Ba5Au", "space_group": "Cm", "property": "plasma frequency and Fermi velocity", "method": {"name": "r²SCAN", "program": "The DFT code and BoltzTraP2 26.3.1", "known_error": "In our tests on 28 metals, its plasma frequencies missed the measured ones by 13% in the median and were mostly too high, most of all in the magnets Fe and FeSn, at 1.7 and 2.6 times the measured."}, "notes": ["BoltzTraP2 interpolated the bands from 1411 irreducible k-points. The sums over the Fermi surface are at 300 K, without spin–orbit coupling. The plasma frequency is Drude's, unscreened. All electrons are taken to have one mean free path λ, which isn't calculated. Correlations that make electrons heavier are left out.", "These are the figures of the magnetic order that is given, and can change much with that order.", "The remaining notes are on the crystal's structure and ground state.", "r²SCAN can give a metal moments that are too large, or that the real one lacks, and can choose the wrong order."], "caution": "The crystal's structure or ground state is in some doubt; see the notes after the results.", "structure": {"cell": {"a": 15.014, "b": 4.275, "c": 11.261, "beta": 106.94}, "sites": [["Ba", "2a", 0, 0, 0], ["Ba", "2a", 0.095, 0, 0.4112], ["Ba", "2a", 0.3005, 0, 0.2062], ["Ba", "2a", 0.3942, 0, 0.6087], ["Ba", "2a", 0.7003, 0, 0.8001], ["Au", "2a", 0.7632, 0, 0.4122]], "relaxed_in": "r²SCAN", "starting_structure": "a calculated one from the Alexandria database"}, "values": {"plasma_frequency_eV": 0.82, "rms_fermi_velocity_1e5_m_per_s": 1.84, "resistivity_times_mean_free_path_1e-16_ohm_m2": 149, "lowest_plasma_frequency_eV": 0.57, "highest_plasma_frequency_eV": 1.0, "resistivity_times_mean_free_path_along_best_axis_1e-16_ohm_m2": 113, "resistivity_times_mean_free_path_along_worst_axis_1e-16_ohm_m2": 256, "spin_polarisation_of_current_percent": -14}, "ground_state": {"method": "r²SCAN", "program": "dft", "energy_above_hull_meV_per_atom": 29, "magnetic_order": "ferromagnetic"}, "notes_on_the_results": {"notes": ["The plasma frequency is 1.00 eV along b, 0.84 at 3° from [10−1] and 0.57 at 20° from [101], with a root mean square of 0.82.", "The resistivity times λ is 113 × 10⁻¹⁶ Ω m² along b, 136 at 6° from [10−1] and 256 at 23° from [101], with a harmonic mean of 149.", "The mean plasma frequency is 0.54 eV for the majority spin and 0.62 eV for the minority spin, which add in squares. In these sums the two spins have 0.25 and 0.20 states per eV and atom, with root-mean-square velocities of 1.62 and 2.08 × 10⁵ m/s. With one relaxation time, the current's spin polarisation is 14%, in favour of the minority spin.", "The remaining notes are on the crystal's structure and ground state.", "The crystal's relaxation moved far from the starting structure."]}, "run_times": {"this_property": ["r²SCAN single point with band energies, 8 runs (6 atoms, 288 k-points, spin-polarised): from 78 s (bands at 64 k-points) to 2.0 min (bands at 706 k-points) on 16 vCPUs (AMD EPYC), summing to 12 min.", "BoltzTraP2, band interpolation and Boltzmann transport, 4 runs (6 atoms, 13 bands): from 4 s (64 irreducible k-points) to 19 s (1,411 irreducible k-points) on 4 vCPUs (AMD EPYC), summing to 32 s.", "Together these used 3.3 vCPU-hours."]}}